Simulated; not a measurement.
{"formula": "Y2Ga3Sn3", "space_group": "Pmmm", "property": "Bader charges", "method": {"name": "r²SCAN, with Bader's analysis of the density", "program": "our DFT code", "known_error": "In our tests on over 100 crystals, our DFT code's and VASP's mean charges of an element differed by 0.01 e in the median, and by about 0.3 e at most, in perchlorates, where our DFT code's match a calculation with all the electrons."}, "notes": ["Sites are numbered by element in the order of the structure's list, and are given only where an element's atoms differ by 0.05 e or more.", "A Bader charge is not an oxidation state: in a salt it's usually smaller, and in an alloy it also counts how the atoms share the space.", "Our own script averages the atoms' charges, and gives any maximum of the density on a bond between two like atoms of a non-metal or metalloid to those atoms.", "Electrons between the atoms, as in an electride, count as an atom's unless the density has a maximum there.", "The values leave out spin–orbit coupling.", "The remaining notes are on the crystal's structure and ground state.", "r²SCAN puts grey tin, the reference for Sn, about 0.1 eV per atom too far below white tin, the metal (against the real difference in Mehl et al., arXiv:2010.07168). So a metal's formation energy can be about 0.1 eV too high for each Sn atom, as our fit to measured intermetallics also finds, with a wide scatter. That changes its energy above the hull only where elemental Sn is a competing phase."], "structure": {"cell": {"a": 4.32, "b": 4.436, "c": 9.445}, "sites": [["Y", "2q", 0, 0, 0.2418], ["Ga", "1b", 0.5, 0, 0], ["Ga", "2t", 0.5, 0.5, 0.2277], ["Sn", "1d", 0.5, 0, 0.5], ["Sn", "1e", 0, 0.5, 0], ["Sn", "1g", 0, 0.5, 0.5]], "relaxed_in": "r²SCAN", "starting_structure": "a calculated one from the Alexandria database"}, "values": {"mean_charges_e": {"Y": 1.55, "Ga": -0.48, "Sn": -0.55}, "charges_of_unlike_sites_e": {"Sn1": -0.55, "Sn2": -0.59, "Sn3": -0.51}, "mean_basin_volumes_Å3": {"Y": 16.3, "Ga": 22.0, "Sn": 27.4}}, "ground_state": {"method": "r²SCAN", "program": "our DFT code", "energy_above_hull_meV_per_atom": 89, "magnetic_order": "none"}, "run_times": {"this_property": ["Our DFT code, r²SCAN single point with Bader charges (8 atoms, 486 k-points): 23 s on 4 vCPUs (AMD EPYC)."]}}